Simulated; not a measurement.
{"formula": "NaErWMoO8", "space_group": "I-4", "property": "relaxed structure and formation energy", "method": {"name": "r²SCAN", "program": "our DFT code", "known_error": "On compounds of trivalent lanthanides with 4f in the core in our tests, it missed measured volumes by 1.5% and five formation enthalpies by 0.1 eV per atom on average. Its competing phases and elements may have used any of our builds. Put on one zero, their energies agreed within 0.13 meV per atom in nine of ten, but about one magnetic run in fifty ended in another state."}, "notes": ["A learned potential took the relaxation's first steps, and DFT finished it. No distortion of lower symmetry was looked for, except any that an order of spins or orbitals brings, so the crystal may be unstable against one.", "The values with spin–orbit coupling rest on a further run, with no atom moved. All the others leave it out. In our tests on six compounds, our DFT code and VASP differed by 0.01 eV per atom on average in the coupling's effect on the formation energy.", "The hull is built from a list of measured and predicted phases of these elements, in the same method. Most of those were relaxed by a learned potential and then loosely by DFT, which in a few left the potential's cell as it was.", "A label such as O1 counts that element's sites, in the structure's order.", "Our list of phases has no other structure of this formula, so none was compared.", "Er is calculated as trivalent, with its 4f electrons held in the core, so their moment and levels are left out. Its PAW file is pslibrary's, regenerated with an added f projector that was set by agreement with VASP.", "Holding 4f in the core leaves false steps in formation energy from one lanthanide to the next. In our tests against measurement, and relative to La₂O₃, the sesquioxides in plain r²SCAN are bound too weakly by 0.4 eV for each Pr, 0.25 for Nd and 0.1 for Sm, and too strongly by up to 0.1 for Tb to Er and 0.2 for Tm. Gd's and Lu's, with 4f in the valence, are 0.15 and 0.2 too weak on that scale. The steps are smaller in alloys. The energy above the hull mostly cancels these steps. A frozen 4f shell overstates the lanthanides' contraction. In our r²SCAN tests against measured cells, insulators' volumes were typically 2% too large with Pr or Nd and 1 to 2% too small with Dy to Tm, against 0.5% too large with Y, La or Lu.", "The gap in r²SCAN is usually too narrow, but the 4f levels that are left out, above all Pr's and Tb's, can really lie inside a wide gap, and make the real one narrower still.", "Its values with spin–orbit coupling are our DFT code's without it, plus the changes that VASP finds in r²SCAN, since our DFT code can't add it with our PAW files that hold 4f electrons in the core."], "values": {"formation_energy_eV_per_atom": -2.697, "energy_above_hull_meV_per_atom": 0, "band_gap_eV": 3.66, "gap_is_direct": false, "least_direct_gap_eV": 3.68, "density_g_per_cm3": 6.69, "volume_Å3_per_atom": 12.38, "magnetic_order_without_4f_moments": "none", "formation_energy_with_spin_orbit_eV_per_atom": -2.685, "band_gap_with_spin_orbit_eV": 3.63, "least_direct_gap_with_spin_orbit_eV": 3.66, "dimensions_of_bonding": 3, "is_polar": false, "nearest_neighbours_Å": {"Mo–O": 1.78, "W–O": 1.79, "Er–O": 2.34, "Na–O": 2.45}, "neighbours": {"Na": "8 O (4 at 2.45 and 4 at 2.46 Å) [NaO₈ triangular dodecahedron]", "Er": "8 O (4 at 2.34 and 4 at 2.36 Å) [ErO₈ triangular dodecahedron]", "W": "4 O at 1.79 Å [WO₄ tetrahedron]", "Mo": "4 O at 1.78 Å [MoO₄ tetrahedron, angles 105 to 118°]", "O1": "1 W at 1.79 Å, 1 Er at 2.34 Å and 1 Na at 2.46 Å", "O2": "1 Mo at 1.78 Å, 1 Er at 2.36 Å and 1 Na at 2.45 Å"}, "shortest_distances_of_other_pairs_Å": {"Na–W": 3.65, "Er–Mo": 3.65, "Na–Er": 3.8, "Na–Mo": 3.8, "Er–W": 3.8, "W–Mo": 3.8}, "lowest_mixture_of_other_formulas": [{"formula": "NaErMo2O8", "space_group": "I-4", "share_of_atoms": 0.5, "formation_energy_eV_per_atom": -2.635, "structure_is_from": "the Materials Project"}, {"formula": "Er2W3O12", "space_group": "C2/c", "share_of_atoms": 0.283, "formation_energy_eV_per_atom": -2.885, "structure_is_from": "the Materials Project"}, {"formula": "Na5ErW4O16", "space_group": "I4_1/a", "share_of_atoms": 0.217, "formation_energy_eV_per_atom": -2.533}], "energy_above_that_mixture_meV_per_atom": -13}, "structure": {"cell": {"a": 5.162, "c": 11.149}, "sites": [["Na", "2a", 0, 0, 0], ["Er", "2c", 0, 0.5, 0.25], ["W", "2b", 0, 0, 0.5], ["Mo", "2d", 0, 0.5, 0.75], ["O", "8g", 0.1479, 0.2458, 0.4098], ["O", "8g", 0.166, 0.7438, 0.8322]], "relaxed_in": "r²SCAN", "before_relaxation": {"source": "a calculated one from the Open Quantum Materials Database", "space_group": "I-4", "cell": {"a": 5.164, "c": 11.143}, "sites": [["Na", "2a", 0, 0, 0], ["Er", "2c", 0, 0.5, 0.25], ["W", "2b", 0, 0, 0.5], ["Mo", "2d", 0, 0.5, 0.75], ["O", "8g", 0.1501, 0.2479, 0.409], ["O", "8g", 0.1673, 0.7452, 0.834]]}}, "notes_on_the_results": {"notes": ["Through its 8 O, Na shares edges with 4 Er, and corners with 4 W and 4 Mo. Through its 8 O, Er shares edges with 4 Na, and corners with 4 W and 4 Mo. Through its 4 O, W shares corners with 4 Na and 4 Er. Through its 4 O, Mo shares corners with 4 Na and 4 Er.", "The formation energy is relative to bcc Na, hcp Er (taken without spin, though weak 5d moments would lower that metal by about 20 meV per atom in r²SCAN with 4f frozen), bcc W, bcc Mo and O₂ molecules.", "No moments survive from a start with parallel spins.", "The band gap is indirect, from Γ to the zone-boundary point k = (0, 0, 1). The least direct gap lies at Γ. Here k is in the reciprocal axes of the conventional cell.", "In VASP's r²SCAN, the gap with spin–orbit coupling is 3.62 eV, against 3.65 eV without it."]}, "run_times": {"relaxation_and_ground_state": ["The learned potential PET-OMat, first guess at the structure, which DFT may not use (12 atoms): 10 s on 4 vCPUs (Intel Xeon).", "Our DFT code, r²SCAN single point, 2 runs (12 atoms): 17 s (75 k-points, spin-polarised) and 21 s (245 k-points) on 4 vCPUs (Intel Xeon).", "Our DFT code, r²SCAN relaxation (12 atoms, 75 k-points, 6 steps): 20 s on 4 vCPUs (Intel Xeon).", "Our DFT code, r²SCAN single point with band energies, 2 runs (12 atoms, 75 k-points): 12 s (bands at 10 k-points) and 30 s (bands at 81 k-points) on 4 vCPUs (Intel Xeon)."]}}